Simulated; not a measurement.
{"formula": "ZnSb", "space_group": "Pbca", "property": "sound speeds, the Debye temperature, and rough estimates of the thermal conductivity", "method": {"name": "Christoffel's equation for sound, starting from the crystal as relaxed in optB86b-vdW", "program": "VASP 6.6.1", "run_in": "optB86b-vdW", "by_quantity": ["Debye temperature, longitudinal speed of sound, transverse speed of sound: optB86b-vdW, from the elastic constants"], "in_general": "The elastic constants, from strained cells in the ground state's own method, give the speeds and the Debye temperature. Cahill's model gives the conductivity of a glass, and Slack's formula a rough one for the crystal, with no scattering calculated and the anharmonicity guessed from Poisson's ratio. In our test on 51 measured crystals, with r²SCAN's elastic constants, Slack's was typically off by a factor of 2.6, either way. The ground state's own program gives the stresses. Our own scripts fit the elastic constants to them, and apply the published formulas."}, "values": {"longitudinal_sound_speed_of_a_polycrystal_in_km/s": 3.78, "shear_sound_speed_of_a_polycrystal_in_km/s": 2.16, "Debye_mean_of_the_sound_speeds_in_km/s": 2.39, "highest_sound_speed_in_any_direction_in_km/s": 4.0, "lowest_sound_speed_in_any_direction_in_km/s": 1.73, "acoustic_impedance_of_a_polycrystal_in_MRayl": 23.9, "Debye_temperature_from_the_elastic_constants_in_K": 244, "least_lattice_thermal_conductivity_at_300_K_by_Cahill's_model_in_W/(m_K)": 0.51, "lattice_thermal_conductivity_at_300_K_by_Slack's_formula_in_W/(m_K)": 2.8}, "structure": {"cell": {"a": 6.242, "b": 7.752, "c": 8.129}, "sites": [["Zn", "8c", 0.0424, 0.1068, 0.1271], ["Sb", "8c", 0.142, 0.584, 0.89]], "relaxed_in": "optB86b-vdW", "starting_structure": "a measured one from the Crystallography Open Database"}, "notes_on_the_results": {"notes": ["Sound, from the elastic constants by VASP's optB86b-vdW: in a polycrystal 3.78 km/s lengthwise and 2.16 in shear, from a bulk modulus of 51.2 GPa, a shear modulus of 29.4 GPa and a density of 6.32 g/cm³. Its acoustic impedance is 23.9 MRayl.", "The three waves' speeds in km/s are 3.69, 2.54 and 2.23 along a; 3.94, 2.23 and 1.73 along b; 3.78, 2.54 and 1.73 along c. Over all directions they range from 1.73 to 4.00.", "Debye temperature: 244 K, from a mean speed of 2.39 km/s, which is over the single crystal's directions and weights the slowest waves most.", "Cahill's model gives 0.51 W/(m K) at 300 K for the conductivity that its lattice would have as a glass, which is roughly the least that it could have.", "Slack's formula gives 2.8 W/(m K) at 300 K, for 16 atoms in the primitive cell and a Grüneisen parameter of 1.54, which is only guessed from Poisson's ratio, 0.26. No scattering of phonons was calculated."]}, "run_times": {"this_calculation": ["The learned potential PET-OMat, finite-difference Hessian to precondition DFT's relaxation, 6 runs (16 atoms): 11 to 12 s each on 4 vCPUs (AMD EPYC), summing to 68 s.", "VASP, optB86b-vdW relaxation in a fixed cell for the elastic constants, 6 runs (16 atoms, 504 k-points): from 26 min (4 steps) to 92 min (7 steps) on 32 vCPUs, summing to 4.0 h.", "Together these used 129 vCPU-hours."]}}